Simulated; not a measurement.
{"formula": "Al2O3", "space_group": "R-3c", "property": "a dopant's or impurity's charge states, levels and formation energy", "of": {"defect": "Cd on Al's site"}, "series": ["Guests on Al's site in Al2O3 (R-3c)", "Cd on Al's site in different crystals"], "results": {"r²SCAN": {"method": {"name": "r²SCAN supercell at one k-point, searched from several starting structures in PBEsol, corrected for its size, and set against HSE06's band edges, with the energies of the states that are stable or nearly so from a larger supercell of 190 atoms", "program": "VASP 6.6.1 for the supercells and the alignment of the band edges, and our DFT code for the host's permittivities, gap in HSE06 and competing phases, with our own scripts for the search, the relaxations and the size correction", "known_error": "As it's run here, 23 levels of single acceptors were 0.20 eV from measured ones on average, or 48% of their mean depth, and mostly too deep. It gave no value for 1 more, which may be the harder ones. The tests of the method as it's run here weren't blind: the calculation, and our rules for which values count, were refined after results on those cases had been seen, though nothing was fitted to them. With earlier builds and no larger supercell, a blind test missed our pass mark on 15 acceptors, whose depths were 0.20 eV from measured ones on average (75% of the mean depth), and mostly too large. Formation energies were checked only for 8 interstitial 3d metals in Si, and were 0.43 eV (16%) from measured ones on average, and mostly too low.", "formation_energies": "They are VASP's, all lowered by 0.24 eV, which is our DFT code's difference from it on single points at a charge of −1, each with its own elements. That is because VASP's PAW files here are lighter."}, "values": {"host_band_gap_in_HSE06_eV": 8.11, "stable_charges": null, "transition_levels": [{"charges": "0/-1", "above_valence_band_eV": null, "below_conduction_band_eV": null}], "formation_energy_with_fermi_level_at_valence_band_top_eV": {"0": null, "-1": 5.14, "-2": 14.14}, "formation_energy_with_fermi_level_in_mid_gap_eV": 1.09, "growth_for_these_energies": {"favours_the_defect": "most", "chemical_potentials_from_elements_at_0_K_eV": {"Cd": -1.42, "Al": -6.62}, "in_equilibrium_with": ["O₂ gas at 1000 K and 1 bar", "solid CdO from the Materials Project"]}}, "bader_charges": {"method": "Bader's partition of r²SCAN's density in our DFT code, on VASP's structures and spins, in units of e. They are usually much smaller than formal charges.", "by_the_cell's_charge": {"+1": {"guest": 1.48, "atom_that_it_replaces": 2.6, "nearest_neighbours": [{"element": "O", "count": 6, "mean_charge": -1.47, "in_the_perfect_crystal": -1.73}]}, "−1": {"guest": 1.3, "atom_that_it_replaces": 2.6, "nearest_neighbours": [{"element": "O", "count": 6, "mean_charge": -1.66, "in_the_perfect_crystal": -1.73}]}}}, "second_code": {"method": "Our DFT code repeated the stable states in r²SCAN as single points on VASP's structures and spins, with its own PAW files and its own energies of the elements. It then searched each for a lower electronic state, with the spin free and the atoms held. The structures, the band edges, any change in a larger supercell and any hydrogen-like estimate are taken from the first calculation, so those aren't checked.", "formation_energy_from_the_elements_in_mid_gap": {"VASP_eV": 6.53, "dft_eV": 6.29, "difference_as_percent": -3.6}, "search_by_charge": {"+1": "It found no state more than 0.05 eV lower.", "−1": "It found no state more than 0.05 eV lower."}}}, "HSE06": {"method": {"name": "HSE06 supercell at one k-point, with the atoms relaxed from where r²SCAN left them after a search in PBEsol, and also from where the other hybrid did, and corrected for its size, with r²SCAN's changes of energy in a larger supercell of 190 atoms", "program": "Our DFT code, after the semilocal runs in VASP 6.6.1, with our own scripts for the search, the relaxations and the size correction", "known_error": "As it's run here, 22 levels of single acceptors were 0.12 eV from measured ones on average, or 29% of their mean depth. It gave no value for 2 more, which may be the harder ones. The tests of the method as it's run here weren't blind: the calculation, and our rules for which values count, were refined after results on those cases had been seen, though nothing was fitted to them."}, "values": {"host_band_gap_eV": 8.12, "stable_charges": null, "transition_levels": [{"charges": "+1/-1", "above_valence_band_eV": null, "below_conduction_band_eV": null}]}}, "DD-RSH-CAM": {"method": {"name": "DD-RSH-CAM supercell at one k-point, with the atoms relaxed from where r²SCAN left them after a search in PBEsol, and also from where the other hybrid did, and corrected for its size, with r²SCAN's changes of energy in a larger supercell of 190 atoms", "program": "Our DFT code, after the semilocal runs in VASP 6.6.1, with our own scripts for the search, the relaxations and the size correction", "known_error": "As it's run here, 20 levels of single acceptors were 0.53 eV from measured ones on average, or 122% of their mean depth, and mostly too deep. We count that as a miss. It gave no value for 4 more, which may be the harder ones. The tests of the method as it's run here weren't blind: the calculation, and our rules for which values count, were refined after results on those cases had been seen, though nothing was fitted to them."}, "values": {"host_band_gap_eV": 9.99, "stable_charges": null, "transition_levels": [{"charges": "+1/-1", "above_valence_band_eV": null, "below_conduction_band_eV": null}, {"charges": "-1/-3", "above_valence_band_eV": 9.83, "below_conduction_band_eV": 0.16}]}}}, "agreement": "This defect has settled charges or levels only in DD-RSH-CAM, so no other functional confirms them. At a charge of +2 the two hybrids ended in different structures. Each tried the other's only where its notes say so, and no value of r²SCAN's comes from either.", "formation_energy_from_the_elements_in_mid_gap": {"about": "The guest comes from its element at 0 K, and any atom that it replaces returns to its own, so no compound limits their chemical potentials. The Fermi level is in the middle of HSE06's gap, and each method has its own lowest charge there. The elements have r²SCAN's structures and magnetic orders in each method, but for weak moments and moves worth under 0.05 eV, and any change that r²SCAN found in a larger supercell is added in each. Unless it's noted otherwise, the r²SCAN and rev-vdW-DF2 values are VASP's, shifted by our DFT code's difference from it on single points in r²SCAN. The HSE06 value comes from the same code and supercells as its levels, with no dispersion forces. The rev-vdW-DF2 value comes from single points in VASP on r²SCAN's structures and spins, at each charge within 0.5 eV of the lowest in r²SCAN. HSE06's and rev-vdW-DF2's formation energies haven't been checked against measurements. The shift of VASP's values is 0.24 eV downwards.", "r²SCAN": {"program": "VASP, shifted towards our DFT code", "charge": -1, "energy_eV": 6.29}, "HSE06": {"program": "our DFT code", "charge": -1, "energy_eV": 6.28, "by_charge_with_fermi_level_at_valence_band_top_eV": {"−1": 10.34}}, "rev-vdW-DF2": {"program": "VASP, shifted towards our DFT code", "charge": -1, "energy_eV": 6.41}, "agreement": {"on_the_sign": "they agree", "spread_eV": 0.13, "spread_as_percent_of_the_mean_size": 2}}, "explaining_quantities": {"about": "These are for the first supercell, and the charges that came out stable, except those whose energy is only an estimate. Each functional relaxes from the last one's structure, and stops once it's predicted to gain under 8 meV more (16 in r²SCAN, after its first step), so distances may be a few hundredths of an Å off its own minimum, or still the last one's. One k-point can split bonds that should be equal, by as much as 6% for a soft centre in a narrow gap, and so a splitting of that size doesn't show a real distortion. A guest's move off its site may be false too. Orbitals are Kohn–Sham ones at the supercell's one k-point, which misses the band edges, and count from that functional's own valence-band top with no correction for the cell's charge, so they aren't transition levels. The nearest atoms needn't all be bonded.", "host_band_edges_on_r²SCAN's_structure_with_the_mean_potentials_aligned": {"r²SCAN": {"valence_band_top_eV": 0.0, "conduction_band_bottom_eV": 7.15}, "HSE06": {"valence_band_top_eV": -0.88, "conduction_band_bottom_eV": 7.23}}, "host_static_permittivity_in_r²SCAN_principal_values": [9.4, 9.4, 11.4], "r²SCAN": {"moments_and_shares": "within VASP's atomic spheres", "nearest_atoms_of_the_replaced_atom_Å": {"O": [1.86, 1.86, 1.86, 1.97, 1.97, 1.97]}, "by_charge": {"+1": {"is_settled": false, "no_atom_moved_in_this_functional": true, "nearest_atoms_Å": {"O": [2.04, 2.04, 2.05, 2.18, 2.18, 2.18]}, "guest_off_its_site_Å": 0.1, "largest_move_of_a_host_atom_Å": 0.24, "the_cell's_moment_μB": 2, "moment_on_the_guest_μB": 0.21, "highest_filled_orbital": {"eV": -0.06, "percent_on_the_guest": 9}, "lowest_empty_orbital": {"eV": 0.58, "percent_on_the_guest": 17}}, "-1": {"is_settled": false, "no_atom_moved_in_this_functional": true, "nearest_atoms_Å": {"O": [2.05, 2.05, 2.05, 2.32, 2.32, 2.32]}, "guest_off_its_site_Å": 0.29, "largest_move_of_a_host_atom_Å": 0.31, "the_cell's_moment_μB": 0, "highest_filled_orbital": {"eV": 0.93, "percent_on_the_guest": 17}, "lowest_empty_orbital": {"eV": 7.88, "percent_on_the_guest": 18}}}}, "HSE06": {"moments_and_shares": "Hirshfeld's and Voronoi's, in our DFT code", "nearest_atoms_of_the_replaced_atom_Å": {"O": [1.86, 1.86, 1.86, 1.97, 1.97, 1.97]}, "by_charge": {"+1": {"is_settled": false, "nearest_atoms_Å": {"O": [2.03, 2.03, 2.03, 2.14, 2.14, 2.14]}, "guest_off_its_site_Å": 0.07, "largest_move_of_a_host_atom_Å": 0.22, "the_cell's_moment_μB": 2, "moment_on_the_guest_μB": 0.27, "highest_filled_orbital": {"eV": -0.05, "percent_on_the_guest": 1}, "lowest_empty_orbital": {"eV": 1.54, "percent_on_the_guest": 16}}, "-1": {"is_settled": false, "nearest_atoms_Å": {"O": [2.04, 2.04, 2.04, 2.31, 2.31, 2.31]}, "guest_off_its_site_Å": 0.29, "largest_move_of_a_host_atom_Å": 0.3, "the_cell's_moment_μB": 0, "highest_filled_orbital": {"eV": 0.85, "percent_on_the_guest": 13}, "lowest_empty_orbital": {"eV": 8.94, "percent_on_the_guest": 10}}}}, "DD-RSH-CAM": {"moments_and_shares": "Hirshfeld's and Voronoi's, in our DFT code", "nearest_atoms_of_the_replaced_atom_Å": {"O": [1.86, 1.86, 1.86, 1.97, 1.97, 1.97]}, "by_charge": {"+2": {"is_settled": false, "nearest_atoms_Å": {"O": [2.03, 2.03, 2.09, 2.25, 2.45, 2.48]}, "guest_off_its_site_Å": 0.36, "largest_move_of_a_host_atom_Å": 0.44, "the_cell's_moment_μB": 1, "moment_on_the_guest_μB": 0.04, "highest_filled_orbital": {"eV": 0.1, "percent_on_the_guest": 8}, "lowest_empty_orbital": {"eV": 4.33, "percent_on_the_guest": 5}}, "+1": {"is_settled": false, "nearest_atoms_Å": {"O": [2.02, 2.03, 2.03, 2.23, 2.37, 2.4]}, "guest_off_its_site_Å": 0.27, "largest_move_of_a_host_atom_Å": 0.31, "the_cell's_moment_μB": 2, "moment_on_the_guest_μB": 0.07, "highest_filled_orbital": {"eV": 0.39, "percent_on_the_guest": 9}, "lowest_empty_orbital": {"eV": 4.2, "percent_on_the_guest": 6}}, "-1": {"is_settled": false, "nearest_atoms_Å": {"O": [2.04, 2.04, 2.04, 2.3, 2.31, 2.31]}, "guest_off_its_site_Å": 0.28, "largest_move_of_a_host_atom_Å": 0.3, "the_cell's_moment_μB": 0, "highest_filled_orbital": {"eV": 0.76, "percent_on_the_guest": 11}, "lowest_empty_orbital": {"eV": 10.92, "percent_on_the_guest": 8}}, "-3": {"is_settled": false, "nearest_atoms_Å": {"O": [2.18, 2.18, 2.18, 2.35, 2.35, 2.36], "Al": [2.52]}, "guest_off_its_site_Å": 0.35, "largest_move_of_a_host_atom_Å": 0.98, "the_cell's_moment_μB": 0, "highest_filled_orbital": {"eV": 6.51, "percent_on_the_guest": 23}, "lowest_empty_orbital": {"eV": 11.07, "percent_on_the_guest": 3}}}}}, "structure": {"host": {"relaxed_in": "r²SCAN", "relaxed_by": "our DFT code", "cell": {"a": 4.759, "c": 12.996}, "sites": [["Al", "12c", 0, 0, 0.1481], ["O", "18e", 0.3064, 0, 0.25]], "starting_structure": "a measured one from the Crystallography Open Database"}, "defect_in_r²SCAN": {"supercell_vectors_Å": [[-4.759, -8.244, 0.0], [-9.519, 0.0, 0.0], [-4.759, -2.748, -8.664]], "the_16_nearest_atoms_from_the_guest_by_charge_Å": {"+1, not settled": [["O", -1.89, 0.12, -0.77], ["O", 1.04, 1.57, -0.77], ["O", 0.84, -1.7, -0.77], ["O", -0.72, -1.36, 1.54], ["O", 1.54, 0.07, 1.54], ["O", -0.83, 1.31, 1.54], ["Al", 0.0, 0.0, 2.79], ["Al", 0.01, -2.81, 0.59], ["Al", 2.43, 1.42, 0.59], ["Al", -2.44, 1.4, 0.6], ["O", -1.44, -2.73, -0.73], ["O", 3.09, 0.12, -0.73], ["O", -1.65, 2.62, -0.73], ["Al", -2.42, -1.41, -1.61], ["Al", 2.44, -1.39, -1.61], ["Al", -0.02, 2.8, -1.61]], "-1, not settled": [["O", 1.08, 1.63, -0.6], ["O", -1.95, 0.12, -0.6], ["O", 0.87, -1.75, -0.6], ["O", 1.55, 0.05, 1.72], ["O", -0.82, 1.32, 1.72], ["O", -0.73, -1.37, 1.72], ["Al", 0.0, 0.0, 2.85], ["Al", -2.4, 1.37, 0.78], ["Al", 2.38, 1.39, 0.78], ["Al", 0.01, -2.76, 0.78], ["Al", 0.0, 2.79, -1.41], ["Al", 2.42, -1.4, -1.41], ["Al", -2.42, -1.4, -1.41], ["O", -1.64, 2.63, -0.55], ["O", -1.45, -2.74, -0.55], ["O", 3.1, 0.11, -0.55]]}}}, "notes": {"on all the methods": ["Charges from +3 to −3 were calculated, in a supercell of 80 atoms whose images lie 9.5 Å apart. There, at one mean-value k-point, away from Γ, VASP relaxed 55 defect structures with PBEsol, and then, with r²SCAN, the best at each charge that the defect held. A relaxation stops, often at its first step in the second functional, once it is predicted to gain under 4 meV more in the first or 8 meV in the second (16 after its first step), and that gain is counted. One that runs out of steps may have up to 50 meV left. The size correction (after Kumagai and Oba) uses a static permittivity of 9.4 to 11.4 by axis. Of the structures in PBEsol, 12 began from random distortions, at charges of +1, 0 and −1. Where PBEsol left other forms near the best there, the lowest few were relaxed in r²SCAN too. Last, three in PBEsol began from the best structure of a nearby charge. That stage found no clearly lower state that is counted.", "Only the nearest neighbours are listed, so longer bonds may be left out.", "Every value leaves out spin–orbit coupling, which in r²SCAN hardly changes the host's gap.", "The host was relaxed with its symmetry kept. On a coarser k-mesh that both codes took, VASP's gap with the supercell's PAW files differs from our DFT code's in HSE06 by −0.025 eV (−0.3%), and in DD-RSH-CAM by −0.117 eV (−1.2%). The conduction-band bottom is set by our DFT code's gap, so depths below it from VASP's cells would change by as much against VASP's own.", "DD-RSH-CAM's share of exact exchange comes from the electronic permittivity in r²SCAN, and wasn't made self-consistent. Fitted to the screening in the random-phase approximation on r²SCAN's bands, its inverse range is 1.56 Å⁻¹.", "The search can still miss a lower structure. In 91 settled defects of a random sample, twelve further random starting structures at each charge that they held lowered the least energy at some Fermi level by over 0.1 eV in 11, in r²SCAN's first supercell. The median of those falls was 0.4 eV (17% of the gap), and the largest 1.9 eV. Counting unstable charges too, 27 of 424 states fell by over 0.1 eV. This record's values include no such further random structures.", "To scale any error here, 0.1 eV is 1.2% of this crystal's gap in HSE06. The tests and other runs of ours that the methods' notes cite mostly used earlier builds of the programs."], "on r²SCAN": ["Aligned by the mean electrostatic potential, HSE06's valence-band top lies 0.88 eV below r²SCAN's, and its conduction-band bottom 0.07 eV above r²SCAN's, whose gap is 7.15 eV with the supercell's settings. Unless it is said below, a deep level stays put while those edges move, so its depth changes by that edge's shift.", "With r²SCAN, VASP also relaxed the states that are stable or nearly so in a larger supercell, of 190 atoms whose images lie 12.7 Å apart, and corrected them likewise. That changed their energies by −0.06 eV at +1 and −0.13 eV at −1. The results include those changes, while the structures are the first cell's. Any other charge takes the change of the nearest one that was repeated. Counting from the valence-band top, the first cell alone gave (+1/−1) unsettled at 1.63 eV. A still larger cell might move the formation energy by up to as much again, either way.", "The level (0/−1) isn't settled: at a charge of 0, the search for a trapped hole found, as its lowest, one that has at most a quarter of its orbital on any one atom, and whose depth this method can't give. Such a carrier can still be a small polaron that one atom shares with its neighbours. By r²SCAN or r²SCAN+rVV10, with the self-interaction taken out, most that we examined had over two thirds of their orbital on seven atoms.", "At a charge of −1, it has 6 O at 2.05 to 2.32 Å, where Al had 6 O at 1.86 to 1.97 Å, and lies 0.3 Å off the site. At a charge of +1, with two unpaired electrons and 77% of the atoms' spin on six O and one Cd, it has 6 O at 2.04 to 2.18 Å, where Al had 6 O at 1.86 to 1.97 Å.", "These further numbers aren't settled. A state at a charge of 0 isn't counted, since a carrier might trap itself more deeply. If it is counted, then by r²SCAN's own states, at +3, +2, +1, 0, −1, −2 and −3, (+1/0) lies 1.30 eV above the valence-band top, and (0/−1) lies 1.89 eV above the valence-band top. At a charge of 0 the search for a trapped hole found one that is bound by 2.11 eV, but only 25% of it lies on its leading atom. The distortion that traps the hole costs 0.89 eV, so that its light would peak at 5.11 eV.", "At a charge of +1, but for the move of the valence-band top to HSE06's, holes are bound hardly more deeply than in the perfect crystal, if at all, and may lie on the host. So that charge isn't counted. Whether a charge more positive than 0 is stable isn't known, since that turns on an energy that this method can't give.", "These numbers aren't settled, and are only for information. The charges that came out stable are +1 and −1. With the Fermi level at the valence-band top, the formation energy came out at 4.87 eV at a charge of +3, 2.50 eV at +2, 1.95 eV at +1 and 4.95 eV or less at 0. A bound isn't a run's energy, but that of the next charge with a weakly bound carrier added. Counted from the valence-band top, the runs put the level (+1/−1) at 1.60 eV.", "With the Fermi level at the valence-band top, the formation energy is 22.73 eV at a charge of −3. By these runs that charge is never stable, and in a larger cell the defect may not keep it.", "O₂ is taken as no richer than at 1000 K and 1 bar, and all else is at 0 K. With the Fermi level less than 2.96 eV below the conduction-band bottom its energy is below zero, so it would form until it had pushed the Fermi level back.", "HSE06 often makes so wide a gap too narrow, by a few tenths of an eV or, in the widest, by over 2 eV, so levels may lie further from one edge or both than is given, and one just inside the true gap may be missed. The edges' error also passes into the formation energies of charged states, and of those with a shallow or localised carrier.", "The chemical potentials rest on energies at 0 K in r²SCAN, by our DFT code, of the elements, the host and any competing phases, each relaxed within its symmetry and searched for lower magnetic states in small cells. Those phases were picked from lists of known and predicted crystals by earlier calculations and learned potentials' estimates, so one may have been missed. Unmeasured cells that seem to be only the host with a little of the guest weren't counted.", "Between the charges +1 and −1 this Cd's Bader charge changes by only 0.18 e, so the carriers that make that difference probably lie mostly on the host's atoms."], "on HSE06": ["Our DFT code then relaxed the perfect cell and nine of the defect's structures in HSE06, on the same lattice. The perfect cell's atoms hardly moved. The valence-band top and the gap of 8.12 eV are HSE06's by our DFT code for the crystal's own cell, whose atoms were relaxed likewise, but on a k-mesh and with its symmetry kept. That widened the gap by 0.01 eV.", "The study in r²SCAN has these doubts. At a charge of +1, but for the move of the valence-band top to HSE06's, holes are bound hardly more deeply than in the perfect crystal, if at all, and may lie on the host. So that charge isn't counted. Whether a charge more positive than 0 is stable isn't known, since that turns on an energy that this method can't give. The hybrid started only from its structures and what those became in the other hybrid, so a level beside a charge of +1 isn't settled here either.", "At each structure's end our DFT code searched for a lower electronic state, with the net spin free. The atoms were held in that search, so it can miss a state that is lower only once they have moved. For the states that count it found none more than 0.03 eV lower.", "At a charge of +2 the defect was also relaxed from the structure and spin that it has in DD-RSH-CAM, which gave no clearly lower state that it holds tightly. At a charge of +1 the defect was also relaxed from the structure and spin that it has in DD-RSH-CAM, which gave no clearly lower state that it holds tightly.", "With r²SCAN, VASP also relaxed the states that are stable or nearly so in a larger supercell, of 190 atoms whose images lie 12.7 Å apart, and corrected them likewise. That changed their energies by −0.06 eV at +1 and −0.13 eV at −1. HSE06 wasn't run in that cell, and its energies at those charges are given the same changes. Any other charge takes the change of the nearest one that was repeated.", "As the Fermi level rises through the gap, the defect's charge seems to go from +1 to −1. (+1/−1) isn't settled: at a charge of 0, the search for a trapped hole found, as its lowest, one that has at most a quarter of its orbital on any one atom, and whose depth this method can't give. Such a carrier can still be a small polaron that one atom shares with its neighbours. By r²SCAN or r²SCAN+rVV10, with the self-interaction taken out, most that we examined had over two thirds of their orbital on seven atoms. Whatever that state's energy, the charges +1 and −1 cross 1.13 eV above the valence-band top and 6.99 eV below the conduction-band bottom, so the acceptor level is at least that deep. The charge of +1 may not be stable at all, since the state at a charge of 0 may lie lower.", "Counting from the valence-band top, the study from r²SCAN's energies, in HSE06's gap of 8.11 eV on r²SCAN's structure, has (+1/−1) unsettled at 1.60 eV. Not all of that study's levels are settled.", "At a charge of −1, it has 6 O at 2.04 to 2.31 Å, where Al had 6 O at 1.86 to 1.97 Å, and lies 0.3 Å off the site. At a charge of +1, with two unpaired electrons and 83% of the atoms' spin on one Cd and six O, it has 6 O at 2.03 to 2.14 Å, where Al had 6 O at 1.86 to 1.97 Å.", "At a charge of −3 it can rearrange, but the best such structure that was found misses being stable by 0.71 eV where it comes nearest: it has 6 O at 2.16 to 2.39 Å and 1 Al at 2.53 Å, where Al had 6 O at 1.86 to 1.97 Å, and lies 0.4 Å off the site, and one Al atom has moved 0.9 Å towards the defect's site.", "The defect's own relaxation in HSE06 gained 0.92 eV at +3, 0.25 eV at +2, 0.04 eV at +1, 0.01 eV at −1, 0.02 eV at −2 and 0.20 eV at −3.", "These further numbers aren't settled. A state at a charge of 0 isn't counted, since a carrier is held only weakly or loosely, and a distortion that wasn't calculated might trap it. If it is counted, then by HSE06's own states, at +3, +2, +1, 0, −1, −2 and −3, (+1/0) lies 0.91 eV above the valence-band top, and (0/−1) lies 1.36 eV above the valence-band top.", "HSE06 often makes so wide a gap too narrow, by a few tenths of an eV or, in the widest, by over 2 eV, so levels may lie further from one edge or both than is given, and one just inside the true gap may be missed."], "on DD-RSH-CAM": ["Our DFT code then relaxed the perfect cell and nine of the defect's structures in DD-RSH-CAM, on the same lattice. The perfect cell's atoms hardly moved. The valence-band top and the gap of 9.99 eV are DD-RSH-CAM's by our DFT code for the crystal's own cell, whose atoms were relaxed likewise, but on a k-mesh and with its symmetry kept. That widened the gap by 0.01 eV. DD-RSH-CAM's share of exact exchange falls from 100% at short range to 32% at long range, which is the inverse of the crystal's electronic permittivity, and is half way between at 0.3 Å.", "The study in r²SCAN has these doubts. At a charge of +1, but for the move of the valence-band top to HSE06's, holes are bound hardly more deeply than in the perfect crystal, if at all, and may lie on the host. So that charge isn't counted. Whether a charge more positive than 0 is stable isn't known, since that turns on an energy that this method can't give. The hybrid started only from its structures and what those became in the other hybrid, so a level beside a charge of +1 isn't settled here either.", "A charge of +2 isn't counted, since its last carriers may belong to the host, and stay near the defect only in so small a cell. But it may be a real state of the defect.", "At each structure's end our DFT code searched for a lower electronic state, with the net spin free. The atoms were held in that search, so it can miss a state that is lower only once they have moved. For the states that count it found none more than 0.03 eV lower.", "At a charge of +2 the defect was also relaxed from the structure and spin that it has in HSE06, which gave no clearly lower state that it holds tightly. At a charge of +1 the defect was also relaxed from the structure and spin that it has in HSE06, which gave no clearly lower state that it holds tightly.", "With r²SCAN, VASP also relaxed the states that are stable or nearly so in a larger supercell, of 190 atoms whose images lie 12.7 Å apart, and corrected them likewise. That changed their energies by −0.06 eV at +1 and −0.13 eV at −1. DD-RSH-CAM wasn't run in that cell, and its energies at those charges are given the same changes. Any other charge takes the change of the nearest one that was repeated.", "As the Fermi level rises through the gap, the defect's charge seems to go from +2 to +1, then −1, then −3. (+2/+1) isn't settled, and came out 1.59 eV above the valence-band top and 8.40 eV below the conduction-band bottom. (+1/−1) isn't settled: at a charge of 0, the search for a trapped hole found, as its lowest, one that has at most a quarter of its orbital on any one atom, and whose depth this method can't give. Such a carrier can still be a small polaron that one atom shares with its neighbours. By r²SCAN or r²SCAN+rVV10, with the self-interaction taken out, most that we examined had over two thirds of their orbital on seven atoms. Whatever that state's energy, the charges +1 and −1 cross 2.19 eV above the valence-band top and 7.80 eV below the conduction-band bottom, so the acceptor level is at least that deep. The charge of +1 may not be stable at all, since the state at a charge of 0 may lie lower. (−1/−3) lies 9.83 eV above the valence-band top and 0.16 eV below the conduction-band bottom. It takes more than one electron at once (negative U), and there the charge −2 lies 0.54 eV higher.", "Counting from the valence-band top, the study from r²SCAN's energies, in HSE06's gap of 8.1 eV, has (+1/−1) unsettled at 1.60 eV. Not all of that study's levels are settled.", "At a charge of −1, it has 6 O at 2.04 to 2.31 Å, where Al had 6 O at 1.86 to 1.97 Å, and lies 0.3 Å off the site. At a charge of +1, with two unpaired electrons and 77% of the atoms' spin on two O, it has 6 O at 2.02 to 2.40 Å, where Al had 6 O at 1.86 to 1.97 Å, and lies 0.3 Å off the site. At a charge of −3, it has 6 O at 2.18 to 2.36 Å and 1 Al at 2.52 Å, where Al had 6 O at 1.86 to 1.97 Å, and lies 0.4 Å off the site, and one Al atom has moved 1.0 Å towards the defect's site. At a charge of +2, with one unpaired electron and 81% of the atoms' spin on three O, it has 5 O at 2.03 to 2.45 Å, where Al had 6 O at 1.86 to 1.97 Å (of which 1 O is now 2.48 Å away), and lies 0.4 Å off the site.", "At a charge of +3 it can rearrange, but the best such structure that was found misses being stable by 0.50 eV where it comes nearest: it has 6 O at 2.03 to 2.30 Å, where Al had 6 O at 1.86 to 1.97 Å, and lies 0.3 Å off the site, and one O atom has moved 1.8 Å off its site, and two O have formed a bond of 1.39 Å.", "The defect's own relaxation in DD-RSH-CAM gained 2.12 eV at +3, 1.19 eV at +2, 0.46 eV at +1, 0.01 eV at −1, 0.02 eV at −2 and 0.41 eV at −3.", "That near the conduction-band bottom, and at so high a charge, (−1/−3) may not lie in the gap at all, given the error of the correction for the cell's size.", "These further numbers aren't settled. A state at a charge of 0 isn't counted, since a carrier is held only weakly or loosely, and a distortion that wasn't calculated might trap it. If it is counted, then by DD-RSH-CAM's own states, at +3, +2, +1, 0, −1, −2 and −3, (+1/0) lies 2.08 eV above the valence-band top, and (0/−1) lies 2.30 eV above the valence-band top.", "In our tests on oxides of Zn, Cd or main-group metals, DD-RSH-CAM's gap was usually wider than the measured one, in nine of them by 0.7 eV on average. So this gap may be too wide, and levels may lie nearer one edge or both than is given.", "The search can miss holes that are trapped on separate anions, and the hybrid was given a further start for them only where its notes say so, on one choice of atoms. So a state with several holes may lie lower than any here, by some tenths of an eV or more, which would move or add levels on the valence band's side."]}, "run_times": ["HSE06 single point, with a search for lower states, in our DFT code (80 atoms): 145 s on 8 vCPUs (AMD EPYC).", "HSE06 relaxation, with a search for lower states, in our DFT code (80 atoms): 60 s on 8 vCPUs (AMD EPYC).", "HSE06 band edges of the host in our DFT code (10 atoms): 10 s on 16 vCPUs (AMD EPYC).", "HSE06 relaxation of the host's own cell in our DFT code (10 atoms): 27 s on 8 vCPUs (Intel Xeon).", "HSE06 band edges of the host in our DFT code (10 atoms): 23 s on 8 vCPUs (AMD EPYC).", "HSE06 relaxation, with a search for lower states, in our DFT code, 8 runs (80 atoms): 15 to 34 s each on one H200.", "HSE06 relaxation, with a search for lower states, in our DFT code (80 atoms): 22 s on one H100.", "DD-RSH-CAM single point, with a search for lower states, in our DFT code (80 atoms): 190 s on 8 vCPUs (AMD EPYC).", "DD-RSH-CAM relaxation, with a search for lower states, in our DFT code (80 atoms): 142 s on 8 vCPUs (AMD EPYC).", "DD-RSH-CAM band edges of the host in our DFT code (10 atoms): 16 s on 16 vCPUs (AMD EPYC).", "DD-RSH-CAM relaxation of the host's own cell in our DFT code (10 atoms): 128 s on 8 vCPUs (Intel Xeon).", "DD-RSH-CAM band edges of the host in our DFT code (10 atoms): 110 s on 8 vCPUs (Intel Xeon).", "DD-RSH-CAM relaxation, with a search for lower states, in our DFT code (80 atoms): 65 s on one H100.", "DD-RSH-CAM relaxation, with a search for lower states, in our DFT code, 8 runs (80 atoms): 16 to 61 s each on one H200.", "HSE06 single point of a reference in our DFT code, 2 runs (1 to 2 atoms): 11 to 36 s each on 8 vCPUs (AMD EPYC).", "r²SCAN single point, with a search for lower states, in our DFT code, 3 runs (80 atoms): 38 to 221 s each on 8 vCPUs (AMD EPYC, Intel Xeon).", "r²SCAN single point of a reference in our DFT code, 2 runs (1 to 2 atoms): 3 s each on 8 vCPUs (AMD EPYC)."]}